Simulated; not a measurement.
{"material": "amorphous Sn₇₄Ga₂₆ oxide", "family": "amorphous oxide semiconductors", "design": {"base": "Sn", "second": "Ga", "second_percent": 26, "third": null, "third_percent": 0, "fourth": null, "fourth_percent": 0}, "nominal_atomic_percent": {"Ga": 9.06, "O": 65.16, "Sn": 25.78}, "method": "The learned potential PET-MAD-S 1.6 cooled 6 melts of about 100 atoms (starting temperature 3300 to 3600 K) at 73 to 79 K/ps, with its pressure corrected to DFT's, to 45% of their starting temperature, and then to 300 K in a few ps. r²SCAN+rVV10 then relaxed each glass's atoms and volume at 0 K. Springs kept the hot anions from pairing. So fast a quench leaves more disorder than a real glass has, and the composition may really crystallise or unmix. VASP then calculated the cells in r²SCAN+rVV10 at one k-point, without spin. A cell counts as relaxed if no force is over 0.15 eV/Å. A learned potential proposes how the ions follow a strain or a field, and directions in which it slides are pinned. That can leave one cell's modulus a fifth too high. The moduli are Voigt's averages, an upper bound. Neighbours are counted within 1.32 times the cation's usual distance to its three nearest anions, and their means are over the cations. The mean bond length averages each kind of bond's median. The formation energy is from the elements' crystals and molecules, whose runs had their own cutoff and k-meshes, with no correction. The electrons' responses are plain r²SCAN's. ε∞ is from our DFT code, by perturbation theory on a 3×3×3 mesh, with the cells as VASP had relaxed them. The ions' part of κ is VASP's, with Born charges from a finite field at one k-point. The spectrum is VASP's, of independent electrons on a 3×3×3 mesh, with the empty bands raised by HSE06's shift. Tauc's line is fitted where α is 30,000 to 200,000 per cm, and no gap is given where it ends well below the cells' lowest transitions. The index is at 633 nm, from our DFT code's ε∞, with that spectrum's dispersion.", "check_against_measurements": {"summary": "Against measurements on dense films and bulk glasses of oxides and oxynitrides, this method's mean error, and its root-mean-square error in a change, were: density 1% low and 5% (45 cases); Young's modulus 18% low and 21% (29 cases); index 1% high and 3% (34 cases); dielectric constant κ 3% low and 37% (76 cases); Tauc gap 13% low and 23% (31 cases, and 1 with no value). Over amorphous materials of all sorts, they were 1% high and 2% for 50 bond lengths, and 1% high and 13% for 53 coordination numbers. No formation energy or thermal conductivity was compared. Those cases had ε∞ from VASP's finite field at one k-point, so the index and κ with our DFT code's ε∞ haven't been compared with measurements.", "properties": {"density": {"bar": "met", "least_change_taken_as_resolved": "12%"}, "Young's modulus": {"bar": "missed, with an error in a change of 21% (23% among films), against a bar of 11% and 64% for predicting no change", "least_change_taken_as_resolved": "26%"}, "refractive index": {"bar": "missed, with an error in a change of 4.1% among films, against a bar of 3.5% and 19% for predicting no change", "least_change_taken_as_resolved": "7%"}, "dielectric constant κ": {"bar": "missed, with an error in a change of 37% (45% among films), against a bar of 15% and 90% for predicting no change", "least_change_taken_as_resolved": "57%"}, "mean bond length": {"bar": "missed, with an error in a change of 2.7% among films, against a bar of 2% and 22% for predicting no change", "least_change_taken_as_resolved": "4%"}, "mean coordination number": {"bar": "missed, with an error in a change of 13% (15% among films), against a bar of 10% and 69% for predicting no change", "least_change_taken_as_resolved": "17%"}}}, "density_g_per_cm3": {"mean": 6.419, "standard_error": 0.06, "cells": 6}, "youngs_modulus_gpa": {"mean": 143.595, "standard_error": 5.784, "cells": 6}, "refractive_index": {"mean": 2.097, "standard_error": 0.012, "cells": 4}, "static_dielectric_constant": {"mean": 13.753, "standard_error": 0.579, "cells": 4}, "mean_coordination": {"mean": 5.7, "standard_error": 0.061, "cells": 6}, "mean_bond_length_angstrom": {"mean": 2.037, "standard_error": 0.002, "cells": 6}, "formation_energy_ev_per_atom": {"mean": -1.804, "standard_error": 0.003, "cells": 6}, "reuss_lower_bound_on_youngs_modulus_gpa": 135.583, "neighbours": {"Ga": {"O": {"number": 4.926, "median_distance_angstrom": 1.92}}, "O": {"Ga": {"number": 0.677, "median_distance_angstrom": 1.92}, "Sn": {"number": 2.369, "median_distance_angstrom": 2.071}}, "Sn": {"O": {"number": 5.968, "median_distance_angstrom": 2.071}}}, "notes_on_the_results": {"remarks": ["HSE06's highest filled and lowest empty levels at Γ, which may be a defect's, lie 2.41, 2.72, 2.48, 2.25 eV apart in the cells. It puts the six levels on each side of the gap 1.13 eV further apart, on average, than r²SCAN does.", "No Tauc gap is given, since the fitted line ends below the cells' lowest transitions.", "The cells' own indices are 2.117, 2.117, 2.073, 2.082, and those cells' mean density is 6.371 g/cm³."]}, "run_times": ["r²SCAN response to a field in our DFT code, 4 runs (98 to 103 atoms): 25 to 29 s each on one H100."]}